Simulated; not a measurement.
{"formula": "HfO2", "space_group": "I4_1/amd", "property": "band gap under pressure", "method": {"name": "r²SCAN, from cells of slightly less and more volume with the shape and atoms relaxed, at 0 K", "program": "dft", "known_error": "In our tests of r²SCAN on nine mostly stiff crystals without moments, the gap's dE/d ln V was on average 1.0 eV from the measured one and its dE/dP 7 meV per GPa, though a soft crystal's error per GPa can be many times that."}, "notes": ["The slopes leave out spin–orbit coupling, which can change them.", "The remaining notes are on the crystal's structure and ground state.", "The gap in r²SCAN is typically 20 to 30% too narrow, by our tests."], "structure": {"origin_choice": 2, "cell": {"a": 3.993, "c": 10.546}, "sites": [["Hf", "4a", 0, 0.75, 0.125], ["O", "8e", 0, 0.25, 0.0771]], "relaxed_in": "r²SCAN", "starting_structure": "a calculated one from the Open Quantum Materials Database"}, "values": {"gap_slope_with_pressure_meV_per_GPa": 7.3, "gap_slope_with_log_volume_eV": -1.4, "least_direct_gap_slope_with_log_volume_eV": -1.95, "hydrostatic_bulk_modulus_GPa": 193}, "measured": ["Measured on HfO2 (PbCl2 type, Pnma): bulk modulus 340 GPa."], "ground_state": {"method": "r²SCAN", "program": "dft", "energy_above_hull_meV_per_atom": 33, "band_gap_eV": 5.03, "band_gap_with_spin_orbit_eV": 5.02, "magnetic_order": "none"}, "notes_on_the_results": {"notes": ["With 2% less and more volume (steps of 0.02 in ln V), and the shape and atoms relaxed, the pressure changes by +3.99 and −3.72 GPa, which is a bulk modulus of 193 GPa. Each 1% of volume changes a by 0.25% and c by 0.50%.", "The r²SCAN gap changes by +25 meV when squeezed and by −31 meV when stretched, so dE/d ln V is −1.40 eV and dE/dP is 7.3 meV per GPa.", "The least direct gap changes by +35 meV when squeezed and by −43 meV when stretched, so its dE/d ln V is −1.95 eV and its dE/dP is 10.1 meV per GPa.", "The remaining notes are on the crystal's structure and ground state.", "The crystal lies 33 meV per atom above another structure of this formula, a measured one (COD 1528988) in space group P2_1/c."]}, "run_times": {"this_property": ["r²SCAN relaxation in a fixed cell, 5 runs (6 atoms, 512 k-points): from 9 s (1 step) to 14 s (3 steps) on 4 vCPUs, summing to 58 s.", "r²SCAN single point with band energies, 3 runs (6 atoms, 128 k-points, bands at 40 k-points): 4 to 7 s each on 4 vCPUs, summing to 17 s.", "Together these used 5.0 vCPU-minutes."]}}